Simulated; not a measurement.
{"formula": "Pr3MnBi5", "space_group": "P6_3/mcm", "property": "plasma frequency and Fermi velocity", "method": {"name": "r²SCAN+rVV10", "program": "Our DFT code and BoltzTraP2 26.3.1", "known_error": "In our tests on 28 metals, its plasma frequencies missed the measured ones by 13% in the median and were mostly too high, most of all in the magnets Fe and FeSn, at 1.7 and 2.6 times the measured."}, "notes": ["BoltzTraP2 interpolated the bands from 1575 irreducible k-points. The sums over the Fermi surface are at 300 K, without spin–orbit coupling. The plasma frequency is Drude's, unscreened. All electrons are taken to have one mean free path λ, which isn't calculated. Correlations that make electrons heavier are left out.", "These are the figures of the magnetic order that is given, and can change much with that order.", "The remaining notes are on the crystal's structure and ground state.", "Pr is calculated as trivalent, with its 4f electrons held in the core, so their moment and levels are left out. Its PAW file is pslibrary's, regenerated with an added f projector that was set by agreement with VASP.", "The ground state's values with spin–orbit coupling are our DFT code's without it, plus the changes that VASP finds in r²SCAN, since our DFT code can't add it with our PAW files that hold 4f electrons in the core.", "r²SCAN+rVV10 can give a metal moments that are too large, or that the real one lacks, and can choose the wrong order."], "structure": {"cell": {"a": 9.68, "c": 6.462}, "sites": [["Pr", "6g", 0.3785, 0, 0.25], ["Mn", "2b", 0, 0, 0], ["Bi", "4d", "1/3", "2/3", 0], ["Bi", "6g", 0.7444, 0, 0.25]], "relaxed_in": "r²SCAN+rVV10", "starting_structure": "a measured one from the Crystallography Open Database"}, "values": {"plasma_frequency_eV": 3.34, "rms_fermi_velocity_1e5_m_per_s": 5.85, "resistivity_times_mean_free_path_1e-16_ohm_m2": 31.3, "lowest_plasma_frequency_eV": 2.21, "highest_plasma_frequency_eV": 4.88, "resistivity_times_mean_free_path_along_best_axis_1e-16_ohm_m2": 17.1, "resistivity_times_mean_free_path_along_worst_axis_1e-16_ohm_m2": 53.6, "spin_polarisation_of_current_percent": -30}, "ground_state": {"method": "r²SCAN+rVV10", "program": "our DFT code", "energy_above_hull_meV_per_atom": 69, "magnetic_order_without_4f_moments": "ferromagnetic"}, "notes_on_the_results": {"notes": ["The plasma frequency is 2.21 eV in the ab plane and 4.88 along c, with a root mean square of 3.34.", "The resistivity times λ is 53.6 × 10⁻¹⁶ Ω m² in the ab plane and 17.1 along c, with a harmonic mean of 31.3.", "The mean plasma frequency is 1.97 eV for the majority spin and 2.70 eV for the minority spin, which add in squares. In these sums the two spins have 0.24 and 0.12 states per eV and atom, with root-mean-square velocities of 4.22 and 8.21 × 10⁵ m/s. With one relaxation time, the current's spin polarisation is 30%, in favour of the minority spin."]}, "run_times": {"this_property": ["Our DFT code, r²SCAN+rVV10 single point with band energies, 15 runs (18 atoms, 384 k-points, spin-polarised): from 42 s (bands at 20 k-points) to 2.5 min (bands at 320 k-points) on 16 vCPUs, summing to 29 min.", "BoltzTraP2, band interpolation and Boltzmann transport, 6 runs (18 atoms): from 5 s (15 bands, 20 irreducible k-points) to 32 s (16 bands, 1,575 irreducible k-points) on 4 vCPUs (AMD EPYC), summing to 72 s.", "Together these used 7.8 vCPU-hours."]}}